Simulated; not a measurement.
{"formula": "Cs2SnAs2", "space_group": "Ibam", "property": "orbital make-up of the electronic states", "method": {"name": "r²SCAN+rVV10, with Löwdin's projections of the states", "program": "our DFT code", "known_error": "In our tests on 61 crystals, our DFT code and VASP agreed within 0.05 eV on a centre and 1 point on a share nine times in ten, but another choice of orbitals often changes a share by 10 to 60% of itself, and typically moves a centre by 0.1 eV, or by 0.3 for an early metal's d and 0.7 for a metal's p."}, "notes": ["Our DFT code projects the states on free atoms' orbitals, made orthogonal by Löwdin's method, and our own script averages over energy, so counts and shares are approximate.", "A shell's centre is the mean energy of the middle 80% of its filled states, over all its element's atoms, and its marks are the means around their 10% and 90% points. Its count includes its share of the bonds, so a formally empty shell has one too.", "Energies are from the valence-band top, and states are counted down to −17 eV. A shell may have gaps between its marks, so its centre is a mean and needn't be a level. Weight in a distant band can pull a mark far out, and the centre too.", "The shares of the highest filled and the lowest empty state are means over any states that are degenerate with them. Those within 0.3 eV can differ, since a flatter band nearby can outweigh that state.", "The rest of the states lies in shells that aren't named, such as most elements' outer s, or in no orbital, as between the atoms. At the lowest empty state it is so large that the named shells are a poor description. Most metals' empty p shells aren't projected on, so their neighbours' counts and shares take in part of that weight.", "The empty d shell of Cs isn't projected on, so the other atoms' shares take in part of that weight.", "These states are calculated without spin–orbit coupling, which would split Cs 5p and Sn 5p.", "The remaining notes are on the crystal's structure and ground state.", "The gap in r²SCAN+rVV10 is typically 20 to 30% too narrow, by our tests."], "values": {"filled_shells": {"Cs 5p": {"electrons_per_atom": 6.0, "centre_eV": -9.31, "lower_mark_eV": -9.8, "upper_mark_eV": -9.1}, "Sn 5s": {"electrons_per_atom": 1.3, "centre_eV": -7.59, "lower_mark_eV": -11.8, "upper_mark_eV": -5.5}, "Sn 5p": {"electrons_per_atom": 2.3, "centre_eV": null, "lower_mark_eV": null, "upper_mark_eV": -1.5}, "As 4s": {"electrons_per_atom": 1.7, "centre_eV": -9.75, "lower_mark_eV": -11.6, "upper_mark_eV": -5.3}, "As 4p": {"electrons_per_atom": 4.1, "centre_eV": -1.55, "lower_mark_eV": -4.7, "upper_mark_eV": -0.4}}, "shares_within_0.3_eV_of_the_valence_band_top_percent": {"As 4p": 95, "the rest": 5}, "shares_within_0.3_eV_of_the_conduction_band_bottom_percent": {"As 4p": 44, "Sn 5s": 25, "Sn 5p": 3, "As 4s": 1, "the rest": 27}, "shares_of_the_highest_filled_state_percent": {"As 4p": 97, "the rest": 3}, "shares_of_the_lowest_empty_state_percent": {"As 4s": 22, "As 4p": 16, "Sn 5s": 7, "the rest": 55}}, "structure": {"cell": {"a": 7.707, "b": 14.698, "c": 6.932}, "sites": [["Cs", "8j", 0.1598, 0.3531, 0], ["Sn", "4a", 0, 0, 0.25], ["As", "8j", 0.1758, 0.099, 0]], "relaxed_in": "r²SCAN+rVV10", "starting_structure": "a measured one from the Crystallography Open Database"}, "ground_state": {"method": "r²SCAN+rVV10", "program": "our DFT code", "energy_above_hull_meV_per_atom": 0, "magnetic_order": "none"}, "notes_on_the_results": {"notes": ["Part of Sn 5p lies far down, among the s bands, which pull its lower mark down to −10.5 eV, and can pull its centre too, which comes out at −4.23 eV, so neither is given as a value.", "The highest energy at which Cs 5p holds most of the states is −8.87 eV, and the next band begins 1.80 eV above that."]}, "run_times": {"this_property": ["Our DFT code, r²SCAN+rVV10 single point with density of states (10 atoms, 4×4×4 k-mesh, 9×9×9 k-mesh for the density of states): 28 s on 16 vCPUs (AMD EPYC)."]}}